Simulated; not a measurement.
{"formula": "Mg(NO3)2", "space_group": "Pa-3", "property": "quasiparticle band gap", "method": {"name": "G₀W₀ from r²SCAN, without phonons or spin–orbit coupling", "program": "dft", "known_error": "In our tests on 11 crystals to which it gave over 7 eV, G₀W₀ from r²SCAN missed the measured band gap by 0.45 eV on average and by up to 0.9, and was too wide in all five oxides and too narrow in three of four fluorides."}, "notes": ["Excitons absorb light below this gap: by some tens of meV in a covalent semiconductor, by up to several tenths of an eV in an oxide, and by 1 to 4 eV where molecular ions or separate groups, such as NO₂⁻ or VO₄³⁻, hold them.", "The DFT code gives the quasiparticle levels, and our own scripts extrapolate them in plane waves and k-points and interpolate them onto a denser mesh of k-points."], "values": {"band_gap_eV": 8.35, "gap_type": "direct, or nearly so", "valence_top_at": "X", "conduction_bottom_at": "X", "least_direct_gap_eV": 8.35, "numerical_error_eV": 0.07, "quasiparticle_weight_at_valence_top": 0.79, "quasiparticle_weight_at_conduction_bottom": 0.82, "gap_between_the_same_states_in_r²SCAN_eV": 4.42, "gap_between_the_same_states_with_bare_exchange_eV": 15.7}, "structure": {"cell": {"a": 7.552}, "sites": [["Mg", "4a", 0, 0, 0], ["N", "8c", 0.3227, 0.3227, 0.3227], ["O", "24d", 0.0617, 0.705, 0.3243]], "relaxed_in": "r²SCAN", "starting_structure": "a calculated one from the Materials Project"}, "ground_state": {"method": "r²SCAN", "program": "dft", "energy_above_hull_meV_per_atom": 0, "band_gap_eV": 4.42, "magnetic_order": "none"}, "notes_on_the_results": {"notes": ["Other k-points, in another valley or along a flat band, lie so near an edge in energy that whether the gap is direct is too close to tell. Taken at face value, the valence band is about as high at Γ as at X, and the conduction band is 0.02 eV higher at M than at X.", "On 16 k-points, with the screening and the empty bands cut off at 100 eV, G₀W₀'s gap is an unconverged 8.33 eV. Extrapolating the mesh, from 8 and 16 points, changes that by −0.01 eV. Extrapolating the basis, by runs with harder PAW files and cutoffs of up to 260 eV on a coarser mesh, and by a remainder that is fitted to higher cutoffs in small cells, changes it by +0.02 eV. The numerical error is about ±0.07 eV, mostly from the basis.", "Leaving out phonons usually makes so wide a gap wider than the real one, but G₀W₀ itself can fall short here, and the two errors then partly cancel: against measured gaps with the phonons' narrowing removed, G₀W₀ from r²SCAN was 0.3 eV too narrow in MgO and 0.9 in LiF.", "The remaining notes are on the crystal's structure and ground state.", "An estimate puts this formula's other structure higher. It rests on a stored DFT result in the DFT code's r²SCAN+rVV10, shifted by a fit to the scale of the DFT code's r²SCAN. Only the shift depends on a structure that a learned potential relaxed."]}, "run_times": {"this_property": ["G₀W₀@r²SCAN quasiparticle energies with their ground state, 4 runs (36 atoms): from 16 s (1 k-point, 1,090 bands, 100 eV screening cutoff) to 64 s (2×2×2 k-mesh, 1,090 bands, 100 eV screening cutoff) on 4 vCPUs (Intel Xeon), summing to 3.0 min.", "G₀W₀@r²SCAN quasiparticle energies with their ground state, 2 runs (36 atoms): 72 s (16 k-points, 1,090 bands, 100 eV screening cutoff) and 91 s (1 k-point, 4,212 bands, 260 eV screening cutoff) on 16 vCPUs (Intel Xeon).", "Together these used 55 vCPU-minutes."]}}